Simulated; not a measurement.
{"formula": "La3Zn2Ga", "space_group": "P4/mmm", "property": "optical response and colour of a metal", "method": {"name": "r²SCAN", "program": "dft", "known_error": "In our tests on 21 metals, its reflectance near 633 nm missed the measured one by 4 percentage points in the median, but by 19 to 28 in copper, TiN and AuAl₂, and in an earlier test by 38 in VN."}, "notes": ["The spectrum is that of independent particles, without local fields or spin–orbit coupling. The free electrons' damping isn't calculated, but taken as 0.1 eV. The transitions between bands are smeared by 0.1 eV, and their lifetimes, which would smooth peaks and dips, are left out.", "A reflectance is a flat surface's at normal incidence, and the colour is that of its mirror reflection in daylight. They and ε are means over polarisations. The film is free-standing and has that mean ε, and the sunlight is AM1.5G. The sphere is far smaller than the wavelength, and a value for a range is a mean over photon energy. The dip is the lowest clear local minimum from 390 to 750 nm, and its place is only rough.", "These are the figures of the magnetic order that is given, and can change much with that order. The plasma energy and colour can be far off if the moments are false. r²SCAN misplaces the f levels of La, so the transitions from or to them are unreliable.", "The lowest plasmon is taken as the first energy at which ε₁ rises through zero with an ε₂ under 2, or under 5 if that zero is sharp. The strongest peak of energy loss can lie far higher. Over 8 eV ε₁ often grazes zero, so the plasmon can be many eV wide, and another zero could have counted. Its energy hasn't been tested against measurement."], "caution": "The crystal's structure or ground state is in some doubt; see the notes after the results.", "values": {"unscreened_plasma_energy_of_free_electrons_eV": 3.97, "polarisation_of_plasmon_and_onset": "none, as they are those of the mean ε", "lowest_plasmon_eV": 11.83, "interband_onset_eV": null, "reflectance_percent": {"450 nm": 63, "550 nm": 62, "633 nm": 59, "650 nm": 59}, "permittivity_at_633_nm": {"ε1": -4.2, "ε2": 22}, "dip_in_reflectance": {"wavelength_nm": 620, "reflectance_percent": 59}, "interband_ε2": {"0.5 eV": 30, "0.75 eV": 27, "1 eV": 36, "1.25 eV": 40, "1.5 eV": 32, "2 eV": 22, "3 eV": 8.8, "5 eV": 6.0}, "plasmonic_quality_−ε1/ε2_at_633_nm": 0.19, "colour_CIELAB": {"L*": 83, "a*": -3, "b*": -1, "C*": 3}, "sunlight_absorbed_by_an_opaque_piece_percent": 38, "daylight_through_a_10_nm_film_percent": 20, "width_of_hyperbolic_range_eV": 0.0, "absorption_of_a_small_sphere_in_water_um2_per_um3": {"400 to 700 nm": 18, "700 to 1350 nm": 4.3}, "mean_interband_ε2_from_800_to_2500_nm": 33}, "structure": {"cell": {"a": 3.737, "c": 11.428}, "sites": [["La", "1a", 0, 0, 0], ["La", "2g", 0, 0, 0.334], ["Zn", "2h", 0.5, 0.5, 0.1632], ["Ga", "1d", 0.5, 0.5, 0.5]], "relaxed_in": "r²SCAN", "starting_structure": "a calculated one from the Alexandria database"}, "ground_state": {"method": "r²SCAN", "program": "dft", "energy_above_hull_meV_per_atom": 32, "magnetic_order": "ferromagnetic", "kind_of_order_is_decided_in_this_method": false}, "notes_on_the_results": {"notes": ["The free electrons' plasma energy is 3.97 eV (3.9 across c and 4.0 along c). The mean ε₁ first rises through zero at 0.74 eV, but with an ε₂ of 31 that is too damped to count as a plasmon. The lowest zero that is sharp, or has little loss, is the plasmon at 11.83 eV.", "Up to 8 eV, the mean ε₂ of the transitions between bands has a local peak of 40 at 1.2 eV. It is already over 1 at 0.3 eV, the lowest energy that is looked at, so no onset is given. A clear window, in which it stays under 1 just above the plasmon, is looked for only where the plasmon lies under 5 eV.", "At 633 nm, depending on the polarisation, it reflects 60% across c and 57% along c, a contrast of 3 points.", "The absorption of a small sphere of it in water has no strong, clear peak between 0.5 and 5 eV, but rises to 84 μm² per μm³ by 5 eV. The sphere's plasmon needs ε₁ near −3.5 and a small ε₂.", "The remaining notes are on the crystal's structure and ground state.", "The magnetic order is undecided, since a rougher run with opposed spins, which are slight within the atomic spheres, ended near or below parallel spins and wasn't followed up. DFT often gives a metal weak moments that the real one lacks, so this one's may not be real."]}, "run_times": {"this_property": ["r²SCAN single point with independent-particle optics (6 atoms, 588 k-points, 147-point k-mesh for the optics, 118 bands, k·p interpolation between the k-points, spin-polarised): 2.8 min on 4 vCPUs (Intel Xeon)."]}}